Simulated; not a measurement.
{"formula": "Sr(NO3)2", "space_group": "Pa-3", "property": "the electronic and static permittivities, Born charges and optical vibrations at Γ", "method": {"name": "the dielectric response, starting from the crystal as relaxed in r²SCANh", "program": "our DFT code", "run_in": "r²SCANh", "as_run": ["Our DFT code calculated the response to a field and the vibrations at Γ by perturbation theory in r²SCANh, for the relaxed crystal."], "by_quantity": ["birefringence: r²SCANh, of the electrons alone, at long wavelengths; in size", "refractive index: r²SCANh, of the electrons alone, at long wavelengths"], "in_general": "Perturbation theory gives the electronic permittivity and, except in most magnets, the Born charges. Where it can't take the ground state's functional, another stands in. Harmonic vibrations give the ions' part. Against measurements, r²SCAN's electronic permittivity was typically 5% off (HSE06's 2%), at worst 31% high or 66% low, and the top frequency 3%. Across 120 crystals, r²SCAN's static permittivity was typically 4% off below 20, and 21% above. Our DFT code gives the electrons' response and force constants. A repeat uses VASP. Our own scripts take slopes where runs give only forces or Berry phases, impose symmetry and sum rules, find the modes, and apply Gonze and Lee's formulas."}, "notes": ["Our DFT code calculated the response to a field and the vibrations at Γ by perturbation theory in r²SCANh, for the relaxed crystal."], "values": {"electronic_permittivity": 2.42, "static_permittivity": 5.6, "refractive_index": 1.555, "birefringence": 0, "lowest_optical_vibration_at_Γ_in_cm⁻¹": 61, "highest_vibration_at_Γ_without_the_longitudinal_shift_in_cm⁻¹": 1501, "highest_vibration_at_Γ_with_the_longitudinal_shift_in_cm⁻¹": 1522}, "structure": {"cell": {"a": 7.758}, "sites": [["Sr", "4a", 0, 0, 0], ["N", "8c", 0.3411, 0.3411, 0.3411], ["O", "24d", 0.028, 0.7296, 0.781]], "relaxed_in": "r²SCANh", "starting_structure": "a measured one from the Crystallography Open Database"}, "notes_on_the_results": {"notes": ["Electronic permittivity ε∞, with the ions held: 2.42. Well below the gap and above the vibrations, the mean gives a refractive index of 1.555.", "Born charges in e, as means over directions: Sr +2.47 (principal values +2.09, +2.66 and +2.66), N +2.00 (principal values +0.27, +2.86 and +2.86), O −1.08 (principal values −1.89, −0.99 and −0.36).", "Static permittivity, with the ions free and the cell held: 5.56. Of the 3.14 that the ions add to the mean, 1.36 comes from the vibration at 162 cm⁻¹ (kinetic energy 51% O, 37% Sr and 13% N) and 1.06 from that at 114 cm⁻¹ (50% O, 37% Sr and 13% N). The lowest vibration that adds 0.1 or more is at 61 cm⁻¹ (50% O and 40% Sr), and adds 0.14. The polar vibrations' mean frequency, weighted by what each adds and taken over inverse squares, is 129 cm⁻¹.", "Optical vibrations at Γ, without the longitudinal shift, run from 61 to 1501 cm⁻¹, and number 105. The lowest one's kinetic energy is 50% O and 40% Sr, and the highest one's 71% N and 29% O. With the field that a long polar wave brings, the highest frequency in any direction is 1522 cm⁻¹."]}, "run_times": {"this_calculation": ["Our DFT code, r²SCANh DFPT Γ-point phonons with their ground state (36 atoms, 3×3×3 k-mesh): 30 min on 32 vCPUs (Intel Xeon).", "Our DFT code, r²SCANh single point (36 atoms, 2×2×2 k-mesh): 35 s on 16 vCPUs (AMD EPYC).", "Our DFT code, r²SCANh DFPT permittivity and Born charges with their ground state (36 atoms, 2×2×2 k-mesh): 3.0 min on 16 vCPUs (AMD EPYC).", "Together these used 17 vCPU-hours."]}}